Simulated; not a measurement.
{"material": "amorphous SiO₂/largely crystalline HfO₂ with an oxide layer of V", "family": "dipole layers between amorphous silica and largely crystalline hafnia", "design": {"dopant": "V", "codopant": null, "share": 50}, "added_cations_1e14_per_cm2": {"V": 7.26}, "method": "Learned potentials made this structure. NEP89 quenched the two films, and PET-MAD relaxed them, and then, with every mass set to 25 u, melted the middle of the stack at 5000 K, held it at 3200 K for 4.5 ps, cooled it to 1400 K in 9 ps and then to 100 K, and relaxed it. r²SCAN at 500 eV (PAW, Γ point, dipole correction) then relaxed it for up to 12 steps, towards 0.12 eV/Å. Atoms tagged 0 stayed where the potentials put them, and those tagged 2 moved as one body. The undoped stacks' and crystalline oxides' values were calculated beforehand in the DFT code, with the same PAW files. A threshold shift is the vacuum step of a blank, which is the same stack with a layer of HfO₂, less this stack's.", "check_against_measurements": "This method missed its check: for six elements, differences between mean shifts were 0.32 V off, where 0.25 was allowed and predicting no change gives 0.44. That supports a large change's direction, and not its size. The other quantities are unchecked. No measured shift was compared for V.", "limits": "There is no silicon channel, gate metal or fixed charge, and the layer was put at the interface by hand. The potentials have no explicit long-range electrostatics. PET-MAD's energies favour large dipoles more than r²SCAN's do, so it probably exaggerates differences between layers. The slab's free faces can set its gap. The melt's height is fixed by an assumed volume for each oxide, which the added thickness mostly repeats.", "note": "This is one small glass. Its step scatters from glass to glass by 0.6 to 1.2 V, depending on the layer, so only the mean of many is a prediction. A state's shares are as the DFT code divides it among the atoms, and another division would give other shares.", "zero_of_the_shifts": "The blank only adds HfO₂ to HfO₂, which should shift nothing, yet its vacuum step lies 0.26 ± 0.05 V from that of the stack with no layer, for an unknown cause. So the zero of these shifts is unsure by about that much, and those from the blank were mostly more negative than the measured ones.", "threshold_shift_of_all_cells_V": {"mean": -0.254, "standard_error": 0.067, "cells": 125, "mean_from_the_stack_with_no_layer": 0.003}, "r2SCAN": {"vacuum_step_hafnia_less_silica_eV": -1.196, "slab_gap_eV": 1.948, "highest_filled_state_shares": {"O": 0.95, "Si": 0.0, "Hf": 0.05, "V": 0.0}, "lowest_empty_state_shares": {"O": 0.22, "Si": 0.0, "Hf": 0.01, "V": 0.77}, "threshold_shift_V": 0.312, "largest_force_left_eV_per_angstrom": 0.084, "dopants": {"V": {"effective_coordination_number": 4.09, "oxygen_bond_angstrom": 1.737, "share_of_its_oxygens_on_Si": 0.23, "share_of_its_oxygens_on_Hf": 0.53}}, "Si_O_Si_bridges": 44, "oxygens_on_one_Si": 8, "O_O_bonds": 0}, "structure_from_the_learned_potentials": {"cell_angstrom": [10.5, 10.5, 30.0], "elements": "O Si O O O O Si O O O Si O O Si O O Si Si Si O O Si O O O Si Si O Si O O O Si O O Si Si O O Si O Si O Si O O O O Si Si O O Si O O Si O O Si O O O O O O O Si O O O Si O O O Hf O O O O O Hf O O Hf O O Hf O O O Hf O O O Hf O O O Hf O Hf O O O O O O O O O O O Hf O O Hf Hf Hf O O Hf O O Hf Hf Hf Hf Hf Hf Hf O O O Hf Hf Hf O O O O O O Hf O O O O O O O V O O V O V V O V O O O O V V O O O O O V O", "tags": "0100100010110011011101001011001101001001100010000001001000010111011011111122122211121122122121122121112221121222221121222221212221111111211112121111111111111111111111111111", "positions_angstrom": [[7.891, 5.193, 6.356], [9.356, 1.819, 10.372], [6.822, 0.282, 8.085], [1.609, 0.13, 8.036], [1.846, 1.509, 10.317], [0.536, 1.276, 5.914], [8.693, 3.921, 7.02], [8.406, 7.182, 8.057], [3.37, 9.066, 11.803], [0.491, 7.145, 7.949], [9.014, 4.66, 10.142], [7.821, 1.817, 9.89], [2.058, 3.404, 5.406], [9.74, 7.282, 8.996], [9.788, 6.098, 10.113], [6.963, 8.823, 9.97], [4.563, 2.6, 8.294], [2.098, 8.248, 11.232], [4.78, 5.028, 14.013], [7.642, 4.947, 10.97], [5.439, 8.671, 7.789], [9.789, 9.437, 11.197], [3.94, 5.146, 5.267], [1.858, 6.798, 5.676], [4.128, 6.152, 10.343], [4.308, 0.776, 5.966], [7.128, 5.707, 12.298], [0.78, 9.07, 11.691], [6.03, 9.64, 8.939], [7.02, 7.79, 5.883], [5.895, 9.732, 12.176], [3.926, 1.152, 11.894], [7.302, 1.797, 8.352], [9.746, 8.74, 9.714], [4.41, 7.724, 5.521], [0.564, 7.515, 6.353], [6.974, 8.655, 11.591], [9.622, 7.086, 5.725], [4.414, 2.258, 5.217], [3.118, 2.254, 11.006], [9.63, 0.56, 11.337], [1.221, 1.483, 8.838], [6.127, 2.892, 8.392], [3.434, 6.524, 6.003], [8.377, 6.016, 13.333], [3.928, 3.719, 7.34], [5.436, 10.142, 5.608], [4.317, 1.161, 7.557], [8.194, 6.815, 6.476], [3.628, 3.622, 5.751], [8.135, 2.38, 7.068], [1.858, 6.744, 11.862], [0.884, 2.815, 6.335], [3.536, 6.479, 7.613], [10.126, 1.472, 9.001], [1.424, 10.497, 6.414], [8.848, 4.271, 8.58], [2.868, 0.084, 5.678], [5.616, 8.594, 6.172], [9.714, 3.347, 10.858], [0.703, 9.109, 6.095], [6.5, 7.155, 11.978], [2.654, 3.615, 11.745], [4.827, 10.246, 9.862], [10.112, 3.799, 6.246], [4.031, 2.725, 9.78], [2.989, 6.496, 9.131], [1.507, 2.741, 7.851], [6.143, 4.735, 13.152], [8.52, 8.865, 12.052], [4.495, 10.178, 11.461], [2.401, 7.958, 9.637], [8.078, 1.043, 15.317], [4.283, 6.306, 18.448], [10.168, 0.666, 23.254], [8.42, 10.05, 22.967], [3.374, 0.82, 21.062], [6.668, 9.728, 24.778], [8.419, 7.326, 22.775], [8.415, 2.077, 22.767], [5.824, 5.768, 17.081], [2.042, 5.292, 9.692], [6.871, 6.064, 18.811], [4.917, 8.58, 24.356], [10.127, 6.169, 21.041], [0.488, 2.917, 19.263], [1.416, 8.582, 24.359], [1.416, 4.804, 22.969], [1.512, 6.091, 19.017], [4.917, 10.051, 22.964], [8.416, 3.328, 24.353], [6.773, 5.989, 21.234], [8.418, 4.801, 22.967], [5.004, 4.353, 20.035], [8.407, 5.611, 20.102], [3.168, 2.035, 24.723], [3.172, 7.286, 24.732], [1.473, 3.63, 14.614], [6.667, 5.915, 23.258], [3.198, 6.04, 20.993], [0.383, 5.926, 17.296], [2.083, 0.687, 18.953], [4.915, 4.803, 22.968], [6.664, 7.287, 24.726], [6.666, 2.035, 24.721], [8.952, 1.016, 18.857], [4.645, 3.938, 17.348], [4.913, 7.328, 22.772], [6.49, 1.17, 21.055], [4.915, 2.077, 22.767], [10.163, 2.034, 24.726], [1.416, 10.052, 22.966], [3.166, 0.666, 23.252], [1.414, 7.33, 22.777], [4.075, 3.677, 14.632], [8.362, 1.65, 20.69], [8.418, 8.58, 24.358], [3.094, 4.795, 19.016], [3.166, 9.728, 24.779], [1.413, 2.079, 22.769], [4.916, 3.328, 24.353], [10.169, 9.726, 24.782], [10.164, 7.284, 24.735], [1.394, 7.4, 20.602], [10.166, 5.918, 23.261], [1.454, 1.793, 20.567], [1.415, 3.33, 24.355], [6.669, 0.664, 23.251], [3.166, 5.918, 23.26], [4.041, 9.99, 19.339], [8.237, 8.306, 19.203], [10.09, 2.697, 16.42], [4.994, 5.986, 15.266], [4.731, 2.545, 20.77], [5.098, 6.623, 20.342], [9.335, 2.956, 18.205], [6.666, 4.476, 24.781], [3.019, 8.576, 20.159], [7.145, 2.893, 17.878], [10.196, 0.944, 21.199], [5.567, 8.541, 19.684], [10.166, 4.475, 24.783], [9.769, 9.355, 18.293], [3.165, 4.476, 24.783], [7.501, 5.068, 15.934], [9.401, 5.057, 18.264], [2.811, 3.293, 20.439], [6.168, 9.665, 15.073], [0.33, 8.871, 19.874], [5.958, 10.208, 17.957], [2.097, 0.429, 17.253], [10.134, 5.573, 15.405], [6.175, 7.742, 16.987], [2.635, 3.503, 15.654], [4.712, 1.663, 18.931], [8.691, 5.039, 14.734], [2.887, 5.385, 11.389], [10.429, 7.765, 17.306], [9.48, 2.007, 14.924], [0.055, 1.162, 14.146], [3.309, 9.755, 17.364], [2.137, 4.651, 17.003], [8.904, 3.456, 14.034], [6.79, 8.646, 18.259], [5.559, 2.473, 17.586], [8.381, 3.554, 20.171], [5.558, 1.535, 16.203], [2.605, 1.858, 16.356], [3.804, 5.622, 12.883], [0.562, 10.378, 16.919], [6.826, 0.074, 16.152], [8.047, 9.533, 17.046]]}, "structure_after_r2SCAN": {"cell_angstrom": [10.5, 10.5, 30.0], "elements": "O Si O O O O Si O O O Si O O Si O O Si Si Si O O Si O O O Si Si O Si O O O Si O O Si Si O O Si O Si O Si O O O O Si Si O O Si O O Si O O Si O O O O O O O Si O O O Si O O O Hf O O O O O Hf O O Hf O O Hf O O O Hf O O O Hf O O O Hf O Hf O O O O O O O O O O O Hf O O Hf Hf Hf O O Hf O O Hf Hf Hf Hf Hf Hf Hf O O O Hf Hf Hf O O O O O O Hf O O O O O O O V O O V O V V O V O O O O V V O O O O O V O", "tags": "0100100010110011011101001011001101001001100010000001001000010111011011111122122211121122122121122121112221121222221121222221212221111111211112121111111111111111111111111111", "positions_angstrom": [[7.891, 5.193, 6.356], [9.376, 1.817, 10.362], [6.822, 0.282, 8.085], [1.609, 0.13, 8.036], [1.854, 1.514, 10.315], [0.536, 1.276, 5.914], [8.693, 3.921, 7.02], [8.406, 7.182, 8.057], [3.398, 9.052, 11.82], [0.491, 7.145, 7.949], [9.088, 4.659, 10.117], [7.837, 1.81, 9.889], [2.058, 3.404, 5.406], [9.74, 7.282, 8.996], [9.873, 6.092, 10.096], [6.937, 8.792, 9.993], [4.563, 2.6, 8.294], [2.148, 8.196, 11.269], [5.089, 4.857, 13.964], [7.71, 4.978, 10.893], [5.439, 8.671, 7.789], [9.834, 9.436, 11.191], [3.94, 5.146, 5.267], [1.858, 6.798, 5.676], [4.232, 6.172, 10.348], [4.308, 0.776, 5.966], [7.395, 5.668, 12.314], [0.799, 8.979, 11.694], [6.03, 9.64, 8.939], [7.02, 7.79, 5.883], [5.908, 9.689, 12.201], [3.946, 1.131, 11.899], [7.302, 1.797, 8.352], [9.74, 8.742, 9.711], [4.41, 7.724, 5.521], [0.564, 7.515, 6.353], [7.02, 8.641, 11.621], [9.622, 7.086, 5.725], [4.414, 2.258, 5.217], [3.135, 2.231, 11.013], [9.708, 0.563, 11.32], [1.221, 1.483, 8.838], [6.127, 2.892, 8.392], [3.434, 6.524, 6.003], [8.772, 5.745, 13.226], [3.928, 3.719, 7.34], [5.436, 10.142, 5.608], [4.317, 1.161, 7.557], [8.194, 6.815, 6.476], [3.628, 3.622, 5.751], [8.135, 2.38, 7.068], [2.034, 6.698, 11.96], [0.884, 2.815, 6.335], [3.536, 6.479, 7.613], [10.126, 1.47, 8.981], [1.424, 10.497, 6.414], [8.848, 4.271, 8.58], [2.868, 0.084, 5.678], [5.616, 8.594, 6.172], [9.761, 3.34, 10.837], [0.703, 9.109, 6.095], [6.728, 7.124, 12.117], [2.704, 3.592, 11.779], [4.838, 10.244, 9.873], [10.112, 3.799, 6.246], [4.043, 2.713, 9.786], [3.069, 6.475, 9.158], [1.507, 2.741, 7.851], [6.458, 4.645, 13.132], [8.559, 8.926, 12.057], [4.522, 10.16, 11.474], [2.415, 7.904, 9.675], [8.817, 0.507, 15.362], [4.948, 5.828, 18.35], [11.034, 0.262, 23.137], [9.286, 9.646, 22.85], [4.233, 0.403, 20.943], [7.534, 9.324, 24.662], [9.285, 6.922, 22.658], [9.282, 1.673, 22.651], [6.366, 5.332, 16.925], [2.18, 5.239, 9.75], [7.498, 5.827, 18.644], [5.783, 8.177, 24.239], [10.969, 5.77, 20.928], [1.434, 2.543, 19.064], [2.283, 8.178, 24.243], [2.283, 4.4, 22.853], [2.234, 5.69, 18.878], [5.783, 9.647, 22.847], [9.283, 2.924, 24.237], [7.652, 5.557, 21.084], [9.284, 4.398, 22.85], [5.833, 3.913, 19.882], [9.279, 5.43, 19.906], [4.035, 1.631, 24.606], [4.038, 6.882, 24.615], [1.995, 3.19, 14.544], [7.534, 5.511, 23.141], [3.97, 5.584, 20.868], [1.15, 5.557, 17.088], [3.021, 0.323, 18.795], [5.781, 4.399, 22.851], [7.53, 6.883, 24.61], [7.533, 1.632, 24.604], [9.779, 0.655, 18.753], [5.344, 3.445, 17.213], [5.78, 6.924, 22.655], [7.364, 0.796, 20.95], [5.781, 1.673, 22.65], [11.03, 1.63, 24.609], [2.283, 9.648, 22.85], [4.033, 0.262, 23.135], [2.28, 6.926, 22.66], [4.574, 3.396, 14.497], [9.217, 1.34, 20.59], [9.285, 8.176, 24.241], [3.75, 4.345, 18.944], [4.032, 9.324, 24.663], [2.28, 1.675, 22.653], [5.782, 2.924, 24.236], [11.035, 9.323, 24.666], [11.031, 6.881, 24.619], [2.232, 6.991, 20.484], [11.033, 5.514, 23.144], [2.322, 1.368, 20.43], [2.282, 2.926, 24.239], [7.535, 0.26, 23.135], [4.032, 5.514, 23.143], [4.912, 9.505, 19.157], [9.189, 7.519, 19.074], [10.755, 2.266, 16.277], [5.302, 5.721, 15.291], [5.595, 2.099, 20.656], [5.909, 6.086, 20.232], [10.187, 2.594, 18.126], [7.533, 4.072, 24.664], [3.84, 8.152, 20.013], [7.945, 2.545, 17.736], [11.055, 0.595, 21.072], [6.412, 8.005, 19.6], [11.033, 4.071, 24.666], [10.579, 8.902, 18.208], [4.031, 4.072, 24.666], [8.007, 4.672, 15.765], [10.181, 4.717, 18.092], [3.67, 2.862, 20.381], [6.93, 9.156, 15.022], [1.142, 8.477, 19.788], [6.714, 9.539, 17.868], [2.909, -0.039, 17.121], [10.637, 5.21, 15.284], [6.966, 7.242, 16.748], [3.202, 3.034, 15.533], [5.651, 1.172, 18.833], [9.202, 4.696, 14.576], [3.035, 5.343, 11.43], [11.33, 7.413, 17.14], [10.06, 1.604, 14.823], [0.625, 0.806, 13.977], [4.086, 9.246, 17.225], [2.816, 4.196, 16.877], [9.396, 3.076, 13.977], [7.615, 7.88, 18.163], [6.37, 2.063, 17.485], [9.269, 3.222, 20.017], [6.36, 1.006, 16.189], [3.332, 1.359, 16.144], [4.055, 5.478, 12.892], [1.331, 9.987, 16.895], [7.556, -0.495, 16.173], [8.818, 8.938, 17.068]]}, "run_times": ["melt and quench of 2 cells with the learned potential PET-MAD, 64 runs (172 atoms): 2,081 to 5,936 s each on 4 vCPUs (AMD EPYC, Intel Xeon).", "r²SCAN relaxation, 128 runs (172 atoms): 104 to 733 s each on 16 vCPUs (AMD EPYC, Intel Xeon).", "HSE06 single point, 4 runs (172 atoms): 557 to 805 s each on 16 vCPUs (AMD EPYC)."]}